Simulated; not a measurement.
{"formula": "LaNi2O4", "space_group": "C2/c", "property": "magnetic ground state among collinear orders", "method": {"name": "r²SCAN+U (U = 2.4 eV on Ni)", "program": "dft", "known_error": "On oxides and halides with a U in our tests, it told rightly whether a magnet has a net moment or is an antiferromagnet in 158 of 184, missed measured ordered moments by 0.3 μB on average, and gave an order to 10 of 11 that really have none. Its competing phases and elements may have used one too. Put on one zero, their energies agreed within 0.13 meV per atom in nine of ten, but about one magnetic run in fifty ended in another state."}, "notes": ["The moments are spins alone, and a site's is that within a sphere whose radius is about 0.4 of its atom's shortest bond.", "A label such as Ni1 counts that element's sites, in the structure's order.", "In our tests on oxides of divalent Mn or Ni, the gap in r²SCAN with a U was mostly too narrow, by up to 1.8 eV.", "With a U, an order of the d orbitals can distort a crystal far more than it really does."], "caution": "Some of these results are doubtful; see the notes after them.", "structure": {"cell": {"a": 7.595, "b": 9.852, "c": 5.862, "beta": 129.94}, "sites": [["La", "4e", 0, 0.3708, 0.25], ["Ni", "4a", 0, 0, 0], ["Ni", "4c", 0.25, 0.25, 0], ["O", "8f", 0.1054, 0.1795, 0.5988], ["O", "8f", 0.2143, 0.4338, 0.8058]], "relaxed_in": "r²SCAN+U (U = 2.4 eV on Ni)", "starting_structure": "a guess, made by putting other elements into another crystal's structure, and relaxing or resizing it with learned potentials"}, "values": {"magnetic_order": "ferromagnetic", "kind_of_order_is_decided_in_this_method": true, "net_moment_μB_per_formula_unit": 3.0, "magnetisation_T": 0.42, "site_moments_μB": {"Ni1": 0.94, "Ni2": 1.64, "O1": 0.03, "O2": 0.08}, "list_of_orders": [{"order": "parallel spins", "energy_meV_per_magnetic_atom": 0}, {"order": "spins opposed in all of the Ni1–Ni1 pairs at 2.93 Å, all of the Ni2–Ni2 pairs at 2.95 Å and all of the Ni1–Ni2 pairs at 3.11 Å", "energy_meV_per_magnetic_atom": 1.1}, {"order": "spins opposed in none of the Ni1–Ni1 pairs at 2.93 Å, all of the Ni2–Ni2 pairs at 2.95 Å and half of the Ni1–Ni2 pairs at 3.11 Å", "energy_meV_per_magnetic_atom": 6.7}]}, "ground_state": {"method": "r²SCAN+U", "program": "dft", "energy_above_hull_meV_per_atom": 148}, "notes_on_the_results": {"notes": ["By their coarse meshes of k-points, the list's energies can be several meV off.", "The crystal's relaxation began in space group I4_1/a with 14 atoms in the primitive cell, and didn't keep that symmetry.", "This is the lowest state found from 27 collinear starts. The list's distances and energies, per Ni, are from rougher runs with fewer k-points, on one structure close to the final one. With the two compared states relaxed and with the full k-points, the best other state lies 1.3 meV per Ni higher. The gap depends on the magnetic order: on the k-points of the final runs in r²SCAN+U, an order with opposed spins at +1.3 meV per Ni has a gap about 0.4 eV wider than the given order's. The list leaves out further states, from +7.4 up.", "The electrons with a U may settle in several states, and this is the lowest that a search found in this cell. The orbitals with a U have less symmetry than the starting structure, and the atoms were free to follow. A run that starts from free atoms' orbitals, with high parallel spins, ends instead in a metal with moments of 0.5 μB. That lies 10 meV per atom above the lowest state that a search of the orbitals finds, with both on a starting guess that a learned potential had relaxed and DFT hadn't."]}}